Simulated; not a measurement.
{"series": "Permittivity and gap: Ruddlesden–Popper Ba₂ZrO₄, as a (001) film under biaxial strain", "what_changes": "the strain", "about": "These values are gathered from the members' own records, and the series may have further members that aren't given here. A pair of members is compared in the methods that have both. The methods disagree on it if two put it in opposite orders, each by more than any stated margin, and it's otherwise too close to tell if one is within that margin. Signs are counted likewise. A percentage is null where the mean size is within the margin. Agreement between methods doesn't show that they're right.", "quantities": [{"quantity": "1000 over the static permittivity normal to the film", "methods_and_checks": ["DFT in VASP at 0 K, in small ordered cells, from structures that the learned potential PET-MAD proposed. Each functional has its own relaxations. A ferroelectric cell's permittivity is that of one frozen domain. So a dopant or strain that makes it more polar can lower it here, and yet raise it at room temperature, by bringing the Curie point nearer. No such permittivity has a check against measurements. Of the checks against measurements that bear on such cells, r²SCAN+rVV10 passed 2 and missed 1, as the members' records say."], "members": [{"member": "−2%", "note": "Its own record lists a doubt.", "r²SCAN+rVV10": 44.5, "PBEsol": 40.7, "LDA": 44.5}, {"member": "0%", "note": "Its own record lists a doubt.", "r²SCAN+rVV10": 50.8, "PBEsol": 47.8, "LDA": 50.7}, {"member": "+2%", "r²SCAN+rVV10": 55.1, "PBEsol": 53.1, "LDA": 56.6}], "agreement": {"margin": 0.6, "all methods": {"on_each_member's_sign": {"agree": 3, "disagree": 0}, "on_each_pair's_order": {"agree": 3, "disagree": 0}}, "PBEsol against r²SCAN+rVV10": {"on_each_member's_sign": {"agree": 3, "disagree": 0}, "on_each_pair's_order": {"agree": 3, "disagree": 0}, "mean_difference": -2.93, "mean_absolute_difference_as_percent_of_the_mean_size": 5.9, "mean_absolute_difference_in_changes_between_members_as_percent_of_their_mean_size": 17.0}, "LDA against r²SCAN+rVV10": {"on_each_member's_sign": {"agree": 3, "disagree": 0}, "on_each_pair's_order": {"agree": 3, "disagree": 0}, "mean_difference": 0.467, "mean_absolute_difference_as_percent_of_the_mean_size": 1.1, "mean_absolute_difference_in_changes_between_members_as_percent_of_their_mean_size": 15.1}}}, {"quantity": "1000 over the mean static permittivity", "methods_and_checks": ["DFT in VASP at 0 K, in small ordered cells, from structures that the learned potential PET-MAD proposed. Each functional has its own relaxations. A ferroelectric cell's permittivity is that of one frozen domain. So a dopant or strain that makes it more polar can lower it here, and yet raise it at room temperature, by bringing the Curie point nearer. No such permittivity has a check against measurements. Of the checks against measurements that bear on such cells, r²SCAN+rVV10 passed 2 and missed 1, as the members' records say."], "members": [{"member": "−2%", "note": "Its own record lists a doubt.", "r²SCAN+rVV10": 36.4, "PBEsol": 30.1, "LDA": 31.9}, {"member": "0%", "note": "Its own record lists a doubt.", "r²SCAN+rVV10": 29.7, "PBEsol": 25.0, "LDA": 27.0}, {"member": "+2%", "r²SCAN+rVV10": 19.9, "PBEsol": 22.3, "LDA": 25.2}], "agreement": {"margin": 0.5, "all methods": {"on_each_member's_sign": {"agree": 3, "disagree": 0}, "on_each_pair's_order": {"agree": 3, "disagree": 0}}, "PBEsol against r²SCAN+rVV10": {"on_each_member's_sign": {"agree": 3, "disagree": 0}, "on_each_pair's_order": {"agree": 3, "disagree": 0}, "mean_difference": -2.87, "mean_absolute_difference_as_percent_of_the_mean_size": 15.6, "mean_absolute_difference_in_changes_between_members_as_percent_of_their_mean_size": 52.7}, "LDA against r²SCAN+rVV10": {"on_each_member's_sign": {"agree": 3, "disagree": 0}, "on_each_pair's_order": {"agree": 3, "disagree": 0}, "mean_difference": -0.633, "mean_absolute_difference_as_percent_of_the_mean_size": 14.5, "mean_absolute_difference_in_changes_between_members_as_percent_of_their_mean_size": 59.4}}}, {"quantity": "the permittivity between fields of ±1 MV/cm normal to the film", "methods_and_checks": ["DFT in VASP at 0 K, in small ordered cells, from structures that the learned potential PET-MAD proposed. Each functional has its own relaxations. For such cells it has no check against measurements."], "members": [{"member": "−2%", "note": "Its own record lists a doubt.", "r²SCAN+rVV10": 22.5, "PBEsol": 24.5, "LDA": 22.5}, {"member": "0%", "note": "Its own record lists a doubt.", "r²SCAN+rVV10": 19.7, "PBEsol": 20.9, "LDA": 19.7}, {"member": "+2%", "r²SCAN+rVV10": 18.3, "PBEsol": 18.8, "LDA": 17.7}], "agreement": {"margin": 0.7, "all methods": {"on_each_member's_sign": {"agree": 3, "disagree": 0}, "on_each_pair's_order": {"agree": 3, "disagree": 0}}, "PBEsol against r²SCAN+rVV10": {"on_each_member's_sign": {"agree": 3, "disagree": 0}, "on_each_pair's_order": {"agree": 3, "disagree": 0}, "mean_difference": 1.23, "mean_absolute_difference_as_percent_of_the_mean_size": 6.1, "mean_absolute_difference_in_changes_between_members_as_percent_of_their_mean_size": 35.7}, "LDA against r²SCAN+rVV10": {"on_each_member's_sign": {"agree": 3, "disagree": 0}, "on_each_pair's_order": {"agree": 3, "disagree": 0}, "mean_difference": -0.2, "mean_absolute_difference_as_percent_of_the_mean_size": 1.0, "mean_absolute_difference_in_changes_between_members_as_percent_of_their_mean_size": 14.3}}}, {"quantity": "the gap, in eV", "methods_and_checks": ["DFT in VASP at 0 K, in small ordered cells, from structures that the learned potential PET-MAD proposed. Each functional has its own relaxations, but for the hybrids and any G₀W₀, which are on the r²SCAN+rVV10 structures. Of the checks against measurements that bear on such cells, HSE06 passed 1 and missed none, as the members' records say."], "members": [{"member": "−2%", "note": "Its own record lists a doubt.", "r²SCAN+rVV10": 3.77, "PBEsol": 3.17, "LDA": 3.2, "HSE06": 4.8, "dielectric-dependent hybrid": 5.25}, {"member": "0%", "note": "Its own record lists a doubt.", "r²SCAN+rVV10": 3.61, "PBEsol": 3.02, "LDA": 2.99, "HSE06": 4.64, "dielectric-dependent hybrid": 5.11}, {"member": "+2%", "r²SCAN+rVV10": 3.46, "PBEsol": 2.92, "LDA": 2.89, "HSE06": 4.5, "dielectric-dependent hybrid": 4.98}], "agreement": {"margin": 0.02, "all methods": {"on_each_member's_sign": {"agree": 3, "disagree": 0}, "on_each_pair's_order": {"agree": 3, "disagree": 0}}, "PBEsol against r²SCAN+rVV10": {"on_each_member's_sign": {"agree": 3, "disagree": 0}, "on_each_pair's_order": {"agree": 3, "disagree": 0}, "mean_difference": -0.577, "mean_absolute_difference_as_percent_of_the_mean_size": 16.0, "mean_absolute_difference_in_changes_between_members_as_percent_of_their_mean_size": 19.4}, "LDA against r²SCAN+rVV10": {"on_each_member's_sign": {"agree": 3, "disagree": 0}, "on_each_pair's_order": {"agree": 3, "disagree": 0}, "mean_difference": -0.587, "mean_absolute_difference_as_percent_of_the_mean_size": 16.2, "mean_absolute_difference_in_changes_between_members_as_percent_of_their_mean_size": 16.1}, "HSE06 against r²SCAN+rVV10": {"on_each_member's_sign": {"agree": 3, "disagree": 0}, "on_each_pair's_order": {"agree": 3, "disagree": 0}, "mean_difference": 1.03, "mean_absolute_difference_as_percent_of_the_mean_size": 28.6, "mean_absolute_difference_in_changes_between_members_as_percent_of_their_mean_size": 3.2}, "dielectric-dependent hybrid against r²SCAN+rVV10": {"on_each_member's_sign": {"agree": 3, "disagree": 0}, "on_each_pair's_order": {"agree": 3, "disagree": 0}, "mean_difference": 1.5, "mean_absolute_difference_as_percent_of_the_mean_size": 41.5, "mean_absolute_difference_in_changes_between_members_as_percent_of_their_mean_size": 12.9}}}]}